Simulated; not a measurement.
{"formula": "Hf4Ni15Al", "space_group": "P4/mmm", "property": "electric field gradients and quadrupole couplings", "method": {"name": "r²SCAN", "program": "our DFT code", "known_error": "In our tests on 74 crystals, none a known magnet or with a U, 83 quadrupole couplings lay typically 10% from the measured ones, but small ones can be far off, and in four salts with nearly degenerate d orbitals Fe's Mössbauer splittings were mostly 1.6 to 3 times too large."}, "notes": ["The gradients are for atoms at rest. Vzz is the tensor's principal value of largest size. A coupling is the size of eQVzz/h, for the isotope's tabulated quadrupole moment Q (Stone, IAEA, INDC(NDS)-0833, 2021). A site's number counts its element's sites in the structure's order.", "Spin–orbit coupling is left out, which can move the gradients at and beside Hf. In our tests it moved some heavy elements' by next to nothing, and Bi's in Bi₂Se₃ by over half.", "The gradients are those of the magnetic state, whose order, uneven filling of the orbitals or slight distortion can give a site a gradient or an asymmetry that the structure's symmetry forbids. Where it makes a site's atoms differ, the largest is given. An NQR line leaves out the hyperfine field of that order, which would split it."], "caution": "Some of these results are doubtful; see the notes after them.", "structure": {"cell": {"a": 3.674, "c": 18.158}, "sites": [["Hf", "2g", 0, 0, 0.192], ["Hf", "2g", 0, 0, 0.3973], ["Ni", "1c", 0.5, 0.5, 0], ["Ni", "2e", 0, 0.5, 0.5], ["Ni", "2h", 0.5, 0.5, 0.1946], ["Ni", "2h", 0.5, 0.5, 0.3986], ["Ni", "4i", 0, 0.5, 0.0917], ["Ni", "4i", 0, 0.5, 0.2962], ["Al", "1a", 0, 0, 0]], "relaxed_in": "r²SCAN", "starting_structure": "a calculated one from the Alexandria database"}, "values": {"sites": {"Hf1": {"Vzz_1e21_V_per_m2": 1.27, "asymmetry": 0.0, "isotope": "177Hf", "quadrupole_coupling_size_MHz": 103, "highest_NQR_line_MHz": 22.1}, "Hf2": {"Vzz_1e21_V_per_m2": 0.52, "asymmetry": 0.0, "isotope": "177Hf", "quadrupole_coupling_size_MHz": 42.3, "highest_NQR_line_MHz": 9.07}, "Ni1": {"Vzz_1e21_V_per_m2": -2.21, "asymmetry": 0.0, "isotope": "61Ni", "quadrupole_coupling_size_MHz": 8.64, "highest_NQR_line_MHz": 4.32}, "Ni2": {"Vzz_1e21_V_per_m2": -3.69, "asymmetry": 0.07, "isotope": "61Ni", "quadrupole_coupling_size_MHz": 14.5, "highest_NQR_line_MHz": 7.24}, "Ni3": {"Vzz_1e21_V_per_m2": -3.87, "asymmetry": 0.0, "isotope": "61Ni", "quadrupole_coupling_size_MHz": 15.2, "highest_NQR_line_MHz": 7.58}, "Ni4": {"Vzz_1e21_V_per_m2": -3.92, "asymmetry": 0.0, "isotope": "61Ni", "quadrupole_coupling_size_MHz": 15.3, "highest_NQR_line_MHz": 7.67}, "Ni5": {"Vzz_1e21_V_per_m2": -3.08, "asymmetry": 0.2, "isotope": "61Ni", "quadrupole_coupling_size_MHz": 12.1, "highest_NQR_line_MHz": 6.07}, "Ni6": {"Vzz_1e21_V_per_m2": -3.49, "asymmetry": 0.07, "isotope": "61Ni", "quadrupole_coupling_size_MHz": 13.7, "highest_NQR_line_MHz": 6.83}, "Al": {"Vzz_1e21_V_per_m2": -0.16, "asymmetry": 0.0, "Vzz_axis": "along c", "isotope": "27Al", "quadrupole_coupling_size_MHz": 0.574, "highest_NQR_line_MHz": 0.172}}}, "ground_state": {"method": "r²SCAN", "program": "our DFT code", "energy_above_hull_meV_per_atom": 14, "magnetic_order": "ferromagnetic", "kind_of_order_is_decided_in_this_method": false}, "notes_on_the_results": {"notes": ["At Al, a coarser mesh of k-points changes the gradient by 14%.", "By Löwdin's projections, Al's p orbital along the axis of Vzz holds 0.87 electrons, and the two across it 0.85 each on average. These counts move charge from anions to cations, so they compare only between sites with like neighbours, and to about 0.03 electron. In our tests an imbalance of under 0.2 electron followed the gradient poorly.", "The gradient at Ni1, Ni2, Ni3, Ni4, Ni5 and Ni6 is less sure than the known error says. In our repeats of gradients over 0.3 × 10²¹ V/m² that passed our other checks, our DFT code's and VASP's sizes differed by over a quarter at 17 of 48 sites of Ni and 12 of 44 of Ir, against 4% of all others.", "At Hf1, Hf2, Ni1, Ni2, Ni3, Ni4, Ni5 and Ni6, a coarser mesh of k-points may change the gradient by up to a quarter, or by 0.04 × 10²¹ V/m² where it is small.", "The remaining notes are on the crystal's structure and ground state.", "The magnetic order is undecided, since the lowest states are too close to rank with confidence. DFT often gives a metal weak moments that the real one lacks, so this one's may not be real."]}, "run_times": {"this_property": ["Our DFT code, r²SCAN single point with electric field gradients, 2 runs (20 atoms, spin-polarised): 3.0 min (392 k-points) and 5.2 min (864 k-points) on 16 vCPUs (Intel Xeon).", "Our DFT code, r²SCAN single point (20 atoms, 900 k-points, spin-polarised): 5.4 min on 16 vCPUs (Intel Xeon).", "Together these used 3.6 vCPU-hours."]}}